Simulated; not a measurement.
{"formula": "Cs3Cr2O8H", "space_group": "C2/c", "property": "effective masses", "method": {"name": "r²SCAN without spin–orbit coupling or phonons, as the bare bands' conductivity masses, averaged over each edge's carriers at 300 K", "program": "The DFT code and BoltzTraP2 26.3.1"}, "notes": ["A carrier's mass is the harmonic mean over directions.", "The distance to the next band is the least at one k-point, among the states within 0.1 eV of the edge.", "Values are capped at 50 mₑ. A heavier mass is only rough, and the interpolation's noise can make it far too light.", "Coordinates of k are in the reciprocal axes of the conventional cell.", "The remaining notes are on the crystal's structure and ground state.", "In a chromate or an alkali metal's vanadate, the gap in r²SCAN can be too wide, as four were by 15 to 23% in our tests."], "caution": "Some of these results are doubtful; see the notes after them.", "values": {"electron_mass_mₑ": 9.2, "electron_masses_by_direction_mₑ": {"at 2° from a": 4.7, "along b": 12, "at 2° from the normal to the ab plane": 34}, "electron_density_of_states_mass_mₑ": 10, "effective_density_of_conduction_states_at_300_K_per_cm3": 8e+20, "conduction_bottom_at": "zone-boundary point k = (0.5, 0.5, −0.5)", "distance_to_the_next_conduction_band_eV": 0.0, "hole_mass_mₑ": 17, "hole_masses_by_direction_mₑ": {"along a": 7.5, "along b": 34, "normal to the ab plane": "over 50"}, "hole_density_of_states_mass_mₑ": 20, "effective_density_of_valence_states_at_300_K_per_cm3": 2.2e+21, "valence_top_at": "Γ", "distance_to_the_next_valence_band_eV": 0.0}, "structure": {"cell": {"a": 16.165, "b": 6.316, "c": 10.743, "beta": 102.3}, "sites": [["Cs", "4e", 0, 0.2383, 0.25], ["Cs", "8f", 0.1887, 0.2715, 0.6503], ["Cr", "8f", 0.1151, 0.222, 0.9643], ["O", "8f", 0.0097, 0.1649, 0.9482], ["O", "8f", 0.1273, 0.4441, 0.8947], ["O", "8f", 0.1564, 0.2358, 0.1159], ["O", "8f", 0.1577, 0.0287, 0.9004], ["H", "4a", 0, 0, 0]], "relaxed_in": "r²SCAN", "starting_structure": "a calculated one from the Open Quantum Materials Database"}, "ground_state": {"method": "r²SCAN", "program": "dft", "energy_above_hull_meV_per_atom": 3, "magnetic_order": "none"}, "notes_on_the_results": {"notes": ["Holes, whose edge lies at Γ: 7.48 mₑ along a, 34.1 along b and 110 normal to the ab plane, with a harmonic mean of 17.4. Their density-of-states mass, with all bands and valleys, is 20.0 mₑ. At the edge's own wavevector, the next band lies 0.02 eV lower. Among the states within 0.1 eV of the edge, that vertical distance falls to zero."], "on_the_method": {"known_error": "We have no test on bands as narrow as its electrons' and holes', whose masses depend strongly on the functional, and whose real carriers often hop as small polarons."}}, "run_times": {"this_property": ["r²SCAN single point with band energies, 5 runs (28 atoms, 24 k-points): from 19 s (bands at 35 k-points) to 2.0 min (bands at 320 k-points) on 16 vCPUs (Intel Xeon), summing to 4.7 min.", "BoltzTraP2, band interpolation and Boltzmann transport (28 atoms, 18 bands, 312 irreducible k-points): 6 s on 4 vCPUs (AMD EPYC).", "Together these used 76 vCPU-minutes."]}}